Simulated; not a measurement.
{"formula": "CoAg3Zn4", "space_group": "P4/mmm", "property": "orbital make-up of the electronic states", "method": {"name": "r²SCAN, with Löwdin's projections of the states", "program": "our DFT code", "known_error": "In our tests on 61 crystals, our DFT code and VASP agreed within 0.05 eV on a centre and 1 point on a share nine times in ten, but another choice of orbitals often changes a share by 10 to 60% of itself, and typically moves a centre by 0.1 eV, or by 0.3 for an early metal's d and 0.7 for a metal's p."}, "notes": ["Our DFT code projects the states on free atoms' orbitals, made orthogonal by Löwdin's method, and our own script averages over energy, so counts and shares are approximate.", "A shell's centre is the mean energy of the middle 80% of its filled states, over all its element's atoms, and its marks are the means around their 10% and 90% points. Its count includes its share of the bonds, so a formally empty shell has one too.", "In our tests against measurement (in arXiv:1505.05245 and arXiv:2007.11150), r²SCAN put the d states of Zn and Cd 1.6 to 3.2 eV too high.", "Energies are from the Fermi level, and states are counted down to −12 eV, or −17 for Zn 3d. A shell may have gaps between its marks, so its centre is a mean and needn't be a level. Weight in a distant band can pull a mark far out, and the centre too.", "Densities of states are of both spins, and are converged to about 5%, except beside narrow peaks and in dips. Those at the Fermi level are averaged over about 0.1 eV, so beside a steep edge they take in its tail.", "The remaining notes are on the crystal's structure and ground state.", "r²SCAN puts the magnetic metals Cr, Fe and Co too low in energy beside many of their compounds, so one that has been made can seem unstable, most of all where that element is among its competing phases.", "r²SCAN can give a metal moments that are too large, or that the real one lacks, and can choose the wrong order."], "caution": "Some of these results are doubtful; see the notes after them.", "values": {"filled_shells": {"Co 3d": {"electrons_per_atom": 8.0, "centre_eV": -2.15, "lower_mark_eV": -3.9, "upper_mark_eV": -0.8}, "Ag 4d": {"electrons_per_atom": 9.9, "centre_eV": -5.4, "lower_mark_eV": -6.9, "upper_mark_eV": -4.4}, "Zn 3d": {"electrons_per_atom": 10.0, "centre_eV": -7.69, "lower_mark_eV": -8.1, "upper_mark_eV": -6.8}}, "states_at_the_fermi_level_per_eV_per_atom": 0.25, "mean_states_per_eV_per_atom_in_ranges_from_the_fermi_level": {"−1.5 to 0 eV": 0.47, "−0.3 to 0 eV": 0.28, "0 to 0.3 eV": 0.25, "0 to 1.5 eV": 0.3}, "shares_at_the_fermi_level_percent": {"Co 3d": 23, "Ag 4d": 5, "Zn 3d": 1, "the rest": 71}, "states_at_the_fermi_level_per_eV_per_atom_of_its_element": {"Co 3d": 0.46, "Ag 4d": 0.033, "Zn 3d": 0.007}}, "structure": {"cell": {"a": 2.977, "c": 13.229}, "sites": [["Co", "1a", 0, 0, 0], ["Ag", "1b", 0, 0, 0.5], ["Ag", "2g", 0, 0, 0.2352], ["Zn", "2h", 0.5, 0.5, 0.1022], ["Zn", "2h", 0.5, 0.5, 0.3677]], "relaxed_in": "r²SCAN", "starting_structure": "a calculated one from the Alexandria database"}, "ground_state": {"method": "r²SCAN", "program": "our DFT code", "energy_above_hull_meV_per_atom": 38, "magnetic_order": "antiferromagnetic"}, "notes_on_the_results": {"notes": ["Within 1.5 eV of the Fermi level the density of states, per eV and atom and averaged over about 0.1 eV, is highest (0.81) at −1.45 eV. It stays above half of that from −2.12 to −0.48 eV, which reaches beyond those 1.5 eV. Within 1.5 eV of the Fermi level it is lowest (0.24) at the upper end of that range.", "The rest of the states lies in shells that aren't named, such as most elements' outer s, or in no orbital, as between the atoms. At the Fermi level it is so large that the named shells are a poor description. Most metals' empty p shells aren't projected on, so their neighbours' counts and shares take in part of that weight."]}, "run_times": {"this_property": ["Our DFT code, r²SCAN single point with density of states (16 atoms, 9×9×9 k-mesh, 16×16×16 k-mesh for the density of states, spin-polarised): 85 s on 16 vCPUs (AMD EPYC)."]}}